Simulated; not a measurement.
{"formula": "LiGaO2", "space_group": "Pna2_1", "property": "orbital make-up of the electronic states", "method": {"name": "r²SCAN, with Löwdin's projections of the states", "program": "our DFT code", "known_error": "In our tests on 61 crystals, our DFT code and VASP agreed within 0.05 eV on a centre and 1 point on a share nine times in ten, but another choice of orbitals often changes a share by 10 to 60% of itself, and typically moves a centre by 0.1 eV, or by 0.3 for an early metal's d and 0.7 for a metal's p."}, "notes": ["Our DFT code projects the states on free atoms' orbitals, made orthogonal by Löwdin's method, and our own script averages over energy, so counts and shares are approximate.", "A shell's centre is the mean energy of the middle 80% of its filled states, over all its element's atoms, and its marks are the means around their 10% and 90% points. Its count includes its share of the bonds, so a formally empty shell has one too.", "What a shell has below the lowest energy that is counted, as in the 2s bands of N, O and F, is left out, so its count can be short.", "Energies are from the valence-band top, and states are counted down to −12 eV, or −17 for Ga 4s. A shell may have gaps between its marks, so its centre is a mean and needn't be a level. Weight in a distant band can pull a mark far out, and the centre too.", "The shares of the highest filled and the lowest empty state are means over any states that are degenerate with them. Those within 0.3 eV can differ, since a flatter band nearby can outweigh that state.", "The remaining notes are on the crystal's structure and ground state.", "The gap in r²SCAN is typically 20 to 30% too narrow, by our tests."], "caution": "Some of these results are doubtful; see the notes after them.", "values": {"filled_shells": {"Ga 4s": {"electrons_per_atom": 0.5, "centre_eV": -4.85, "lower_mark_eV": -5.9, "upper_mark_eV": -3.3}, "Ga 4p": {"electrons_per_atom": 0.8, "centre_eV": -2.88, "lower_mark_eV": -6.4, "upper_mark_eV": -1.4}, "O 2p": {"electrons_per_atom": 5.1, "centre_eV": -1.65, "lower_mark_eV": -4.3, "upper_mark_eV": -0.4}}, "shares_within_0.3_eV_of_the_valence_band_top_percent": {"O 2p": 96, "the rest": 4}, "shares_within_0.3_eV_of_the_conduction_band_bottom_percent": {"Ga 4s": 23, "O 2p": 13, "Ga 4p": 1, "the rest": 64}, "shares_of_the_highest_filled_state_percent": {"O 2p": 97, "the rest": 3}, "shares_of_the_lowest_empty_state_percent": {"Ga 4s": 22, "O 2p": 10, "the rest": 68}}, "structure": {"cell": {"a": 5.395, "b": 6.351, "c": 5.008}, "sites": [["Li", "4a", 0.0821, 0.1244, 0], ["Ga", "4a", 0.0827, 0.6261, -0.0043], ["O", "4a", 0.0699, 0.6133, 0.6259], ["O", "4a", 0.0912, 0.1375, 0.6052]], "relaxed_in": "r²SCAN", "starting_structure": "a measured one from the Crystallography Open Database"}, "ground_state": {"method": "r²SCAN", "program": "our DFT code", "energy_above_hull_meV_per_atom": 0, "magnetic_order": "none"}, "notes_on_the_results": {"notes": ["The rest of the states lies in shells that aren't named, such as most elements' outer s, or in no orbital, as between the atoms. At the conduction-band bottom it is so large that the named shells are a poor description. Most metals' empty p shells aren't projected on, so their neighbours' counts and shares take in part of that weight.", "The remaining notes are on the crystal's structure and ground state.", "Only estimates put some other structures of this formula higher, so one may still be lower. They rest partly on a stored DFT result in ABINIT's r²SCAN, shifted by a fit to the scale of our DFT code's r²SCAN, and partly on a structure that a learned potential relaxed, and DFT didn't."]}, "run_times": {"this_property": ["Our DFT code, r²SCAN single point with density of states (16 atoms, 100 k-points, 1,089-point k-mesh for the density of states): 32 s on 16 vCPUs (AMD EPYC)."]}}